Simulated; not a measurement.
{"formula": "Ga2GeBr8", "space_group": "C2/m", "property": "Bader charges", "method": {"name": "r²SCAN+rVV10, with Bader's analysis of the density", "program": "our DFT code", "known_error": "In our tests on over 100 crystals, our DFT code's and VASP's mean charges of an element differed by 0.01 e in the median, and by about 0.3 e at most, in perchlorates, where our DFT code's match a calculation with all the electrons."}, "notes": ["A Bader charge is not an oxidation state: in a salt it's usually smaller, and in an alloy it also counts how the atoms share the space.", "Our own script averages the atoms' charges, and gives any maximum of the density on a bond between two like atoms of a non-metal or metalloid to those atoms.", "The remaining notes are on the crystal's structure and ground state.", "The gap of a halide in r²SCAN+rVV10 is typically 25 to 35% too narrow, by our tests."], "values": {"mean_charges_e": {"Ga": 1.4, "Ge": 1.02, "Br": -0.48}, "mean_basin_volumes_Å3": {"Ga": 12.6, "Ge": 17.8, "Br": 37.8}}, "structure": {"cell": {"a": 13.557, "b": 8.05, "c": 6.405, "beta": 93.86}, "sites": [["Ga", "4i", 0.1803, 0, 0.6264], ["Ge", "2a", 0, 0, 0], ["Br", "4i", 0.1777, 0, 0.2581], ["Br", "4i", 0.3423, 0, 0.7517], ["Br", "8j", 0.0905, 0.2304, 0.7455]], "relaxed_in": "r²SCAN+rVV10", "starting_structure": "a calculated one, made by putting other elements into a structure from the Materials Project or the Crystallography Open Database and relaxing it with the learned potential PET-OMat"}, "ground_state": {"method": "r²SCAN+rVV10", "program": "our DFT code", "energy_above_hull_meV_per_atom": 12, "magnetic_order": "none"}, "notes_on_the_results": {"notes": ["The remaining notes are on the crystal's structure and ground state.", "The crystal lies 12 meV per atom above another structure of this formula, one from Alexandria in space group C2/c."]}, "run_times": {"this_property": ["Our DFT code, r²SCAN+rVV10 single point with Bader charges (11 atoms, 120 k-points): 12 s on 16 vCPUs (Intel Xeon)."]}}